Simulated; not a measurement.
{"material": "amorphous Al₉₂Hf₈ oxynitride with 17% N", "family": "amorphous high-κ oxides", "design": {"base": "Al", "second": "Hf", "second_percent": 8, "third": null, "third_percent": 0, "fourth": null, "fourth_percent": 0, "nitrogen": 17}, "nominal_atomic_percent": {"Al": 38.03, "Hf": 3.31, "N": 9.97, "O": 48.69}, "method": "One cell of this glass, which learned potentials quenched from the melt and DFT then relaxed. One cell's values scatter about the glass's. Springs kept the hot anions from pairing. So fast a quench leaves more disorder than a real glass has, and the composition may really crystallise or unmix. VASP then calculated the cells in r²SCAN+rVV10 at one k-point, without spin. A cell counts as relaxed if no force is over 0.15 eV/Å. A learned potential proposes how the ions follow a strain or a field, and directions in which it slides are pinned. That can leave one cell's modulus a fifth too high. The moduli are Voigt's averages, an upper bound. Neighbours are counted within 1.32 times the cation's usual distance to its three nearest anions, and their means are over the cations. The mean bond length averages each kind of bond's median. The formation energy is from the elements' crystals and molecules, whose runs had their own cutoff and k-meshes, with no correction. The electrons' responses are plain r²SCAN's. The spectrum is of independent electrons on a finer mesh, with the empty bands raised by HSE06's shift. Tauc's line is fitted where α is 30,000 to 200,000 per cm, and no gap is given where it ends well below the cells' lowest transitions. The index is at 633 nm, from ε∞ in a finite field, with that spectrum's dispersion.", "check_against_measurements": {"summary": "Against measurements on dense films and bulk glasses of oxides and oxynitrides, this method's mean error, and its root-mean-square error in a change, were: density 1% low and 5% (45 cases); Young's modulus 18% low and 21% (29 cases); index 1% high and 3% (34 cases); dielectric constant κ 3% low and 37% (76 cases); Tauc gap 13% low and 23% (31 cases, and 1 with no value). Over amorphous materials of all sorts, they were 1% high and 2% for 50 bond lengths, and 1% high and 13% for 53 coordination numbers. No formation energy or thermal conductivity was compared.", "properties": {"density": {"bar": "met", "least_change_taken_as_resolved": "12%"}, "Young's modulus": {"bar": "missed, with an error in a change of 21% (23% among films), against a bar of 11% and 64% for predicting no change", "least_change_taken_as_resolved": "26%"}, "refractive index": {"bar": "missed, with an error in a change of 4.1% among films, against a bar of 3.5% and 19% for predicting no change", "least_change_taken_as_resolved": "7%"}, "dielectric constant κ": {"bar": "missed, with an error in a change of 37% (45% among films), against a bar of 15% and 90% for predicting no change", "least_change_taken_as_resolved": "57%"}, "Tauc gap": {"bar": "missed, with an error in a change of 23%, against a bar of 9% and 39% for predicting no change", "least_change_taken_as_resolved": "26%"}, "mean bond length": {"bar": "missed, with an error in a change of 2.7% among films, against a bar of 2% and 22% for predicting no change", "least_change_taken_as_resolved": "4%"}, "mean coordination number": {"bar": "missed, with an error in a change of 13% (15% among films), against a bar of 10% and 69% for predicting no change", "least_change_taken_as_resolved": "17%"}}}, "atoms_in_the_cell": {"Al": 38, "Hf": 3, "N": 10, "O": 48}, "density_g_per_cm3": 3.774, "youngs_modulus_gpa": 178.011, "mean_coordination": 4.512, "mean_bond_length_angstrom": 1.848, "formation_energy_ev_per_atom": -2.904, "static_dielectric_constant": 9.969, "refractive_index": 1.794, "tauc_gap_ev": 5.108, "bulk_modulus_gpa": 142.39, "shear_modulus_gpa": 68.909, "electronic_dielectric_constant": 3.151, "hse06_gap_between_levels_at_gamma_ev": 3.914, "failures": [], "structure_from_the_learned_potential": {"cubic_cell_side_angstrom": 10.296, "positions_angstrom": {"Al": [[1.15, 3.779, 1.739], [9.338, 4.883, 3.091], [1.018, 6.068, 4.22], [5.132, 2.857, 9.517], [7.458, 1.609, 7.788], [2.852, 9.761, 0.799], [9.534, 2.659, 9.504], [2.304, 1.804, 2.925], [1.032, 10.267, 8.111], [5.063, 3.695, 5.062], [8.966, 9.188, 7.087], [2.21, 2.663, 6.604], [3.551, 7.509, 5.945], [6.239, 6.0, 2.944], [5.288, 1.248, 1.727], [7.874, 9.659, 2.175], [8.831, 10.005, 10.092], [4.041, 4.974, 7.672], [3.046, 7.624, 9.022], [8.23, 5.18, 8.782], [7.031, 1.131, 4.197], [9.761, 1.523, 5.614], [1.452, 4.806, 9.015], [3.497, 7.659, 3.075], [0.038, 7.576, 9.592], [3.393, 5.025, 3.116], [1.484, 6.843, 1.347], [7.163, 3.832, 1.071], [5.68, 8.901, 0.026], [8.339, 7.008, 0.999], [9.398, 1.968, 2.353], [5.542, 5.948, 10.037], [6.134, 8.388, 4.422], [8.682, 7.334, 4.401], [2.055, 2.034, 10.073], [5.864, 9.484, 7.054], [3.773, 0.345, 8.34], [9.595, 4.015, 6.524]], "Hf": [[6.716, 6.344, 6.589], [4.066, 0.747, 4.927], [1.31, 9.242, 5.061]], "N": [[10.278, 10.212, 6.296], [0.719, 5.422, 2.45], [5.789, 2.703, 0.863], [2.829, 6.323, 4.508], [2.566, 9.455, 9.243], [7.482, 8.753, 0.604], [6.69, 5.686, 1.157], [5.462, 7.939, 6.139], [1.61, 6.572, 9.644], [9.831, 9.123, 8.757]], "O": [[6.646, 6.148, 8.623], [2.146, 1.043, 1.254], [0.609, 2.886, 5.932], [4.623, 4.602, 9.29], [5.928, 10.111, 4.699], [6.038, 2.314, 4.906], [6.803, 0.72, 2.492], [3.607, 6.663, 7.604], [8.294, 3.557, 2.514], [10.073, 2.858, 0.862], [7.819, 8.747, 3.693], [7.04, 6.369, 4.558], [2.765, 3.511, 2.572], [5.305, 7.572, 3.072], [9.856, 5.097, 4.865], [7.478, 10.214, 7.081], [10.151, 7.777, 1.06], [5.097, 4.727, 3.592], [2.014, 0.734, 4.354], [0.625, 2.52, 3.046], [8.395, 7.745, 6.223], [8.622, 2.429, 6.693], [8.049, 3.777, 9.783], [1.924, 3.775, 0.066], [2.337, 8.492, 1.933], [9.002, 6.415, 9.696], [3.237, 6.246, 1.877], [6.002, 2.42, 8.092], [3.447, 8.91, 4.482], [10.176, 4.148, 8.376], [0.686, 1.53, 9.074], [4.652, 9.981, 1.019], [3.667, 1.815, 9.368], [3.546, 2.802, 5.444], [8.282, 5.074, 7.021], [4.61, 7.461, 10.049], [8.525, 6.421, 2.744], [9.207, 0.346, 1.498], [2.121, 8.424, 6.611], [5.418, 9.655, 8.772], [4.62, 0.359, 6.79], [8.795, 1.343, 4.114], [8.397, 1.24, 9.267], [2.335, 1.007, 7.225], [4.099, 1.342, 3.018], [5.248, 4.85, 6.389], [2.479, 4.127, 7.643], [0.183, 7.678, 4.351]]}}, "structure_relaxed_by_dft": {"cubic_cell_side_angstrom": 10.28, "positions_angstrom": {"Al": [[1.148, 3.767, 1.733], [9.317, 4.868, 3.091], [1.015, 6.054, 4.219], [5.122, 2.855, 9.491], [7.442, 1.615, 7.756], [2.844, 9.749, 0.804], [9.521, 2.653, 9.482], [2.303, 1.802, 2.925], [1.033, 10.248, 8.083], [5.059, 3.684, 5.056], [8.952, 9.173, 7.072], [2.211, 2.657, 6.591], [3.54, 7.49, 5.938], [6.23, 5.988, 2.94], [5.282, 1.246, 1.733], [7.86, 9.644, 2.175], [8.809, 9.991, 10.068], [4.035, 4.964, 7.659], [3.035, 7.62, 9.008], [8.216, 5.17, 8.767], [7.028, 1.122, 4.201], [9.764, 1.52, 5.59], [1.451, 4.8, 9.001], [3.491, 7.649, 3.071], [0.032, 7.562, 9.584], [3.389, 5.013, 3.118], [1.477, 6.826, 1.351], [7.148, 3.824, 1.069], [5.667, 8.889, 0.03], [8.319, 6.998, 1.002], [9.386, 1.961, 2.345], [5.521, 5.941, 10.027], [6.127, 8.371, 4.424], [8.666, 7.314, 4.397], [2.054, 2.033, 10.046], [5.859, 9.476, 7.038], [3.771, 0.345, 8.321], [9.582, 4.007, 6.511]], "Hf": [[6.703, 6.332, 6.585], [4.054, 0.732, 4.927], [1.304, 9.221, 5.049]], "N": [[10.268, 10.193, 6.29], [0.715, 5.41, 2.451], [5.777, 2.696, 0.855], [2.825, 6.306, 4.501], [2.556, 9.449, 9.229], [7.464, 8.741, 0.601], [6.676, 5.677, 1.154], [5.44, 7.928, 6.134], [1.606, 6.562, 9.633], [9.815, 9.108, 8.741]], "O": [[6.628, 6.142, 8.615], [2.149, 1.053, 1.248], [0.614, 2.884, 5.922], [4.61, 4.597, 9.278], [5.921, 10.092, 4.704], [6.051, 2.319, 4.901], [6.791, 0.717, 2.499], [3.598, 6.65, 7.598], [8.278, 3.541, 2.511], [10.062, 2.845, 0.857], [7.811, 8.734, 3.691], [7.02, 6.356, 4.555], [2.76, 3.505, 2.567], [5.297, 7.563, 3.069], [9.833, 5.088, 4.863], [7.473, 10.204, 7.059], [10.132, 7.759, 1.069], [5.09, 4.716, 3.588], [1.999, 0.722, 4.336], [0.622, 2.517, 3.048], [8.378, 7.725, 6.213], [8.613, 2.424, 6.667], [8.043, 3.772, 9.775], [1.922, 3.772, 0.066], [2.328, 8.481, 1.934], [8.982, 6.405, 9.684], [3.23, 6.234, 1.878], [5.999, 2.452, 8.062], [3.44, 8.893, 4.484], [10.158, 4.145, 8.363], [0.689, 1.533, 9.043], [4.64, 9.973, 1.016], [3.661, 1.821, 9.333], [3.538, 2.8, 5.423], [8.267, 5.064, 7.007], [4.595, 7.454, 10.035], [8.507, 6.406, 2.742], [9.193, 0.343, 1.491], [2.11, 8.404, 6.606], [5.41, 9.632, 8.755], [4.636, 0.387, 6.786], [8.792, 1.323, 4.101], [8.379, 1.241, 9.239], [2.339, 0.995, 7.189], [4.099, 1.341, 3.023], [5.232, 4.852, 6.37], [2.478, 4.115, 7.63], [0.178, 7.66, 4.348]]}}, "run_times": ["melt and quench on the learned potential PET-MAD-S 1.6 (with VASP's single points, to correct its pressure), 6 runs (99 to 102 atoms): 3,243 to 6,287 s each on 4 vCPUs (AMD EPYC, Intel Xeon).", "r²SCAN+rVV10 relaxation in VASP, 6 runs (99 to 102 atoms): 286 to 529 s each on 16 vCPUs (AMD EPYC).", "r²SCAN response to a field in VASP, 4 runs (99 to 102 atoms): 831 to 1,233 s each on 16 vCPUs (AMD EPYC).", "r²SCAN+rVV10 force constants in VASP, 4 runs (99 to 102 atoms): 496 to 810 s each on 16 vCPUs (AMD EPYC).", "r²SCAN+rVV10 elastic constants in VASP, 6 runs (99 to 102 atoms): 523 to 1,472 s each on 16 vCPUs (AMD EPYC, Intel Xeon).", "HSE06 levels in VASP, 4 runs (99 to 102 atoms): 97 to 168 s each on 16 vCPUs (AMD EPYC, Intel Xeon).", "r²SCAN optical spectrum in VASP, 4 runs (99 to 102 atoms): 380 to 603 s each on 16 vCPUs (AMD EPYC)."]}